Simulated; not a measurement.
{"formula": "HfTiN2", "space_group": "P4/mmm", "property": "dilute substitutional solute", "of": {"solute": "Ta"}, "method": {"name": "r²SCAN supercell, relaxed in a fixed cell and corrected for its strain", "program": "dft", "known_error": "In pure non-magnetic metals, plain r²SCAN missed 22 measured heats of solution by 0.13 eV on average and up to 0.5, 32 changes of volume by 0.6 Å³ and up to 3.8, with transition metals' the worst, and 18 bindings with a vacancy by 0.07 eV and up to 0.2, and all three heats at saturation were 0.3 to 0.7 eV too high; no compound was checked."}, "notes": ["One atom of Ta took the place of one of Hf or Ti or N in a supercell of 68 atoms that repeats every 9.3 Å, and the atoms were relaxed in the fixed cell. Each of four unlike sites was calculated.", "No site between the atoms was calculated. Each relaxation kept its starting symmetry, so a lower form with less would have been missed. Zero-point motion and the entropy of vibrations are left out.", "An element's sites are numbered in the order in which the structure lists them.", "The values leave out spin–orbit coupling."], "structure": {"cell": {"a": 3.116, "c": 4.395}, "sites": [["Hf", "1a", 0, 0, 0], ["Ti", "1d", 0.5, 0.5, 0.5], ["N", "1b", 0, 0, 0.5], ["N", "1c", 0.5, 0.5, 0]], "relaxed_in": "r²SCAN", "starting_structure": "an ordered model of a disordered alloy, made by putting other elements into a structure from the Materials Project or the Crystallography Open Database and relaxing it with the learned potential PET-OMat"}, "values": {"replaces": "Hf", "heat_of_solution_from_its_element_eV": -0.62, "chemical_potential_of_the_replaced_atom_for_that_heat_from_its_element_eV": -2.08, "heat_of_solution_at_saturation_eV": 0.35, "change_of_volume_Å3_per_solute_atom": -2.4}, "ground_state": {"method": "r²SCAN", "program": "dft", "energy_above_hull_meV_per_atom": 46, "magnetic_order": "none"}, "notes_on_the_results": {"notes": ["Its heat of solution on Hf is −0.62 eV, counted from bcc Ta (space group Im-3m), so dissolving it gives off heat. That is for the growth of the host that favours the solute most, with a chemical potential, counted from the element at 0 K, of −2.08 eV for Hf, in equilibrium with solid TiN from the Materials Project and solid Hf₁₁N₁₂ from OQMD. It would be −0.42 eV on Ti, 10.08 eV on N1 and 13.06 eV on N2, in the growth that favours each. So those differences aren't site preferences. In a growth in which the host is poorest in Hf, the Ta prefers the site of Hf to that of Ti by 0.20 eV. In a growth in which the host is poorest in Ti, the Ta prefers the site of Hf to that of Ti by 0.20 eV. In a growth in which the host is poorest in N, the Ta prefers the site of Hf to that of Ti by 0.20 eV. At saturation the heat on Hf is 0.35 eV, with chemical potentials, counted from the elements at 0 K, of −0.96 eV for Ta and −2.08 eV for Hf, in equilibrium with solid TiN from the Materials Project and solid TaN from the Materials Project. The higher that is, the less dissolves. The host lies 46 meV per atom above its competing phases, which set the chemical potentials. Its own atoms' are on average that much higher, and one element's may be several times that, which would shift the heats.", "Relaxing moves the nearest atoms: 6 N by 0.01 Å inwards on average. By the cell's stress and the host's bulk modulus, each atom of Ta would shrink the crystal by 2.4 Å³, or 23% of a mean atom's volume. The Ta has next to no moment.", "The remaining notes are on the crystal's structure and ground state.", "Another structure of this formula, one from Alexandria in space group I4_1/amd, lies 6 meV per atom below the crystal."]}, "run_times": {"this_property": ["Choice of a supercell: 3 s on 16 vCPUs (Intel Xeon).", "r²SCAN single point (4 atoms, 3,570 k-points): 54 s on 4 vCPUs (Intel Xeon 6975P-C).", "r²SCAN single point, 10 runs: from 20 s (4 atoms, 3,570 k-points) to 4.1 min (68 atoms, 210 k-points) on 16 vCPUs (AMD EPYC), summing to 22 min.", "r²SCAN relaxation in a fixed cell, 8 runs (68 atoms, 3×3×3 k-mesh): from 52 s (5 steps) to 2.1 min (7 steps) on 16 vCPUs (AMD EPYC), summing to 9.6 min.", "Together these used 8.6 vCPU-hours.", "Its runs, timed or not, include those on the perfect crystal, but not any shared ones behind its elements' energies and its competing phases."]}}